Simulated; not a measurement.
{"material": "amorphous SiO₂/largely crystalline HfO₂ with an oxide layer of 75% V and 25% Sr", "family": "dipole layers between amorphous silica and largely crystalline hafnia", "design": {"dopant": "V", "codopant": "Sr", "share": 25}, "added_cations_1e14_per_cm2": {"Sr": 1.81, "V": 5.44}, "method": "Learned potentials made this structure. NEP89 quenched the two films, and PET-MAD relaxed them, and then, with every mass set to 25 u, melted the middle of the stack at 5000 K, held it at 3200 K for 4.5 ps, cooled it to 1400 K in 9 ps and then to 100 K, and relaxed it. r²SCAN at 500 eV (PAW, Γ point, dipole correction) then relaxed it for up to 12 steps, towards 0.12 eV/Å. Atoms tagged 0 stayed where the potentials put them, and those tagged 2 moved as one body. The undoped stacks' and crystalline oxides' values were calculated beforehand in the DFT code, with the same PAW files. A threshold shift is the vacuum step of a blank, which is the same stack with a layer of HfO₂, less this stack's.", "check_against_measurements": "This method missed its check: for six elements, differences between mean shifts were 0.32 V off, where 0.25 was allowed and predicting no change gives 0.44. That supports a large change's direction, and not its size. The other quantities are unchecked. Measured with Sr alone, in other stacks: the most negative of five caps of unknown dose (Kirsch et al., Applied Physics Letters, 2008), whose shifts were 0.25 to 0.6 V in size (Sivasubramani et al., VLSI Symposium 2007). No measured shift was compared for V.", "limits": "There is no silicon channel, gate metal or fixed charge, and the layer was put at the interface by hand. The potentials have no explicit long-range electrostatics. PET-MAD's energies favour large dipoles more than r²SCAN's do, so it probably exaggerates differences between layers. The slab's free faces can set its gap. The melt's height is fixed by an assumed volume for each oxide, which the added thickness mostly repeats.", "note": "This is one small glass. Its step scatters from glass to glass by 0.6 to 1.2 V, depending on the layer, so only the mean of many is a prediction. A state's shares are as the DFT code divides it among the atoms, and another division would give other shares.", "zero_of_the_shifts": "The blank only adds HfO₂ to HfO₂, which should shift nothing, yet its vacuum step lies 0.26 ± 0.05 V from that of the stack with no layer, for an unknown cause. So the zero of these shifts is unsure by about that much, and those from the blank were mostly more negative than the measured ones.", "threshold_shift_of_all_cells_V": {"mean": -0.378, "standard_error": 0.071, "cells": 126, "mean_from_the_stack_with_no_layer": -0.111}, "r2SCAN": {"vacuum_step_hafnia_less_silica_eV": -2.296, "slab_gap_eV": 0.907, "highest_filled_state_shares": {"O": 0.94, "Si": 0.04, "Hf": 0.0, "Sr": 0.02, "V": 0.0}, "lowest_empty_state_shares": {"O": 0.24, "Si": 0.0, "Hf": 0.03, "Sr": 0.0, "V": 0.73}, "threshold_shift_V": 0.657, "largest_force_left_eV_per_angstrom": 0.109, "dopants": {"Sr": {"effective_coordination_number": 3.43, "oxygen_bond_angstrom": 2.423, "share_of_its_oxygens_on_Si": 0.38, "share_of_its_oxygens_on_Hf": 0.0}, "V": {"effective_coordination_number": 3.86, "oxygen_bond_angstrom": 1.738, "share_of_its_oxygens_on_Si": 0.0, "share_of_its_oxygens_on_Hf": 0.77}}, "Si_O_Si_bridges": 47, "oxygens_on_one_Si": 2, "O_O_bonds": 0}, "HSE06_on_that_structure": {"vacuum_step_hafnia_less_silica_eV": -2.373, "slab_gap_eV": 2.156}, "structure_from_the_learned_potentials": {"cell_angstrom": [10.5, 10.5, 30.0], "elements": "O O Si O Si O Si O O O O Si O Si O O Si O O O O O O Si O O O O Si O O O Si Si Si O O Si O O Si O Si O O Si Si O O Si O Si Si O Si Si O O O O O O O O O O O Si O O Si Si O O Hf Hf O O O Hf Hf O O O O Hf Hf O Hf O Hf Hf O O O O O O O Hf Hf O O O O O O O O O Hf Hf O O O Hf Hf O O Hf O Hf O O O O Hf O Hf Hf O Hf Hf O O O O O Hf O Hf O O O Sr Sr O O O V V O O O O O O V O O O O O O V O O V V", "tags": "0000110011101101010100000011000010000101101100111010111101000110010010101112212211121221222121112122111121111221121212222122211122211222121212211111111111111111111111111", "positions_angstrom": [[2.664, 7.051, 7.558], [5.564, 3.476, 8.03], [6.219, 0.589, 7.06], [2.446, 10.055, 8.97], [4.21, 4.142, 11.916], [7.128, 10.066, 10.398], [6.163, 3.412, 6.529], [1.375, 8.033, 5.526], [9.849, 0.46, 12.519], [6.658, 6.562, 10.157], [10.351, 8.106, 12.041], [8.824, 4.387, 7.347], [4.805, 5.682, 11.954], [6.26, 1.985, 12.16], [7.292, 1.156, 8.172], [0.571, 5.547, 11.382], [5.41, 6.345, 6.036], [4.071, 7.105, 9.896], [6.736, 7.254, 5.726], [0.301, 9.985, 10.325], [0.376, 8.959, 7.777], [8.032, 5.595, 8.027], [9.531, 3.603, 8.588], [0.558, 3.048, 8.61], [3.46, 4.846, 8.608], [6.916, 9.828, 6.325], [4.852, 4.93, 15.407], [6.374, 2.04, 10.522], [0.179, 8.973, 6.179], [4.008, 6.889, 5.342], [3.392, 2.081, 8.63], [5.607, 4.732, 5.712], [1.068, 3.981, 11.508], [7.649, 8.38, 6.517], [3.836, 6.4, 8.485], [9.908, 4.815, 6.207], [5.872, 1.86, 6.063], [0.352, 9.766, 11.954], [5.21, 6.528, 7.634], [1.256, 7.667, 9.859], [9.254, 1.858, 11.936], [7.77, 8.082, 8.128], [5.279, 6.936, 10.977], [9.229, 6.84, 10.018], [9.162, 8.438, 5.88], [3.307, 0.58, 8.007], [7.887, 6.793, 9.114], [1.685, 9.896, 12.768], [7.824, 2.251, 12.646], [0.934, 4.253, 6.101], [2.566, 4.031, 12.229], [4.21, 3.451, 8.894], [7.451, 1.053, 9.8], [5.201, 3.106, 12.748], [1.118, 9.167, 9.198], [6.567, 9.59, 11.906], [0.987, 2.714, 5.48], [4.402, 3.555, 10.456], [1.383, 4.032, 7.631], [1.86, 5.415, 5.468], [4.829, 0.07, 7.756], [1.208, 3.218, 10.072], [8.907, 1.601, 10.346], [2.594, 0.757, 6.552], [7.766, 3.491, 6.548], [5.812, 0.453, 12.504], [0.278, 0.039, 5.672], [2.464, 6.873, 5.938], [5.474, 8.363, 11.688], [0.528, 1.597, 7.861], [0.122, 7.02, 10.827], [1.073, 1.298, 6.331], [5.79, 3.145, 17.254], [2.264, 6.959, 20.886], [8.84, 5.205, 20.519], [2.391, 8.704, 24.238], [0.921, 8.708, 22.844], [9.993, 3.633, 17.189], [8.892, 8.716, 22.637], [2.393, 1.703, 24.237], [8.706, 8.727, 20.485], [10.086, 10.401, 21.0], [7.582, 6.864, 20.642], [1.246, 10.456, 24.658], [3.733, 1.283, 18.412], [2.392, 5.201, 24.235], [10.309, 3.454, 23.122], [2.382, 3.367, 20.235], [7.646, 5.206, 24.222], [3.69, 6.953, 24.607], [5.055, 6.955, 23.132], [3.68, 1.713, 20.454], [3.689, 10.454, 24.613], [7.293, 3.707, 21.024], [7.618, 5.378, 16.142], [0.285, 6.787, 17.295], [8.892, 1.705, 22.64], [9.918, 3.422, 21.023], [0.924, 5.203, 22.839], [5.053, 10.455, 23.134], [3.441, 5.239, 20.542], [7.435, 4.966, 18.846], [4.952, 4.907, 19.114], [2.274, 0.147, 20.35], [3.638, 8.709, 22.652], [7.31, 8.6, 18.911], [10.05, 7.009, 20.921], [5.721, 1.86, 19.698], [4.766, 10.399, 20.964], [6.168, 8.706, 22.838], [5.056, 3.454, 23.131], [1.004, 3.457, 18.721], [2.538, 5.768, 18.732], [6.17, 1.703, 22.845], [10.466, 5.124, 19.274], [10.311, 6.955, 23.12], [3.38, 8.721, 20.533], [8.943, 6.958, 24.59], [6.5, 10.453, 24.656], [7.645, 8.706, 24.223], [8.896, 5.207, 22.637], [6.081, 6.926, 19.238], [1.245, 3.455, 24.658], [8.941, 10.458, 24.6], [3.642, 1.702, 22.651], [4.814, 8.618, 19.12], [7.822, 3.628, 17.166], [0.588, 7.956, 14.947], [7.647, 1.704, 24.228], [10.307, 10.458, 23.125], [3.69, 3.45, 24.607], [6.078, 10.226, 19.238], [9.066, 1.64, 20.48], [6.17, 5.206, 22.837], [6.5, 3.458, 24.653], [1.248, 6.952, 24.653], [4.752, 3.533, 21.057], [8.94, 3.456, 24.593], [0.896, 7.015, 19.281], [3.642, 5.201, 22.651], [3.717, 5.046, 17.149], [0.924, 1.706, 22.842], [6.502, 6.957, 24.651], [7.646, 0.055, 20.473], [8.741, 7.464, 13.926], [1.961, 0.167, 14.899], [7.993, 2.492, 18.876], [2.585, 6.259, 15.986], [6.35, 7.174, 14.572], [6.257, 3.523, 19.734], [0.914, 6.557, 15.757], [6.052, 0.381, 17.326], [1.194, 0.017, 17.504], [10.36, 3.087, 12.213], [0.711, 2.324, 15.036], [0.214, 1.601, 19.183], [4.823, 6.867, 20.916], [6.078, 6.075, 15.734], [2.073, 8.674, 18.987], [10.155, 8.862, 19.032], [4.078, 1.318, 15.7], [0.042, 5.183, 14.899], [2.431, 3.546, 17.331], [5.372, 6.645, 17.27], [0.924, 10.21, 19.059], [7.729, 9.095, 12.83], [8.533, 2.992, 15.299], [10.158, 3.492, 15.43], [4.841, 1.581, 17.107]]}, "structure_after_r2SCAN": {"cell_angstrom": [10.5, 10.5, 30.0], "elements": "O O Si O Si O Si O O O O Si O Si O O Si O O O O O O Si O O O O Si O O O Si Si Si O O Si O O Si O Si O O Si Si O O Si O Si Si O Si Si O O O O O O O O O O O Si O O Si Si O O Hf Hf O O O Hf Hf O O O O Hf Hf O Hf O Hf Hf O O O O O O O Hf Hf O O O O O O O O O Hf Hf O O O Hf Hf O O Hf O Hf O O O O Hf O Hf Hf O Hf Hf O O O O O Hf O Hf O O O Sr Sr O O O V V O O O O O O V O O O O O O V O O V V", "tags": "0000110011101101010100000011000010000101101100111010111101000110010010101112212211121221222121112122111121111221121212222122211122211222121212211111111111111111111111111", "positions_angstrom": [[2.664, 7.051, 7.558], [5.564, 3.476, 8.03], [6.219, 0.589, 7.06], [2.446, 10.055, 8.97], [4.216, 4.148, 11.908], [7.144, 10.069, 10.426], [6.163, 3.412, 6.529], [1.375, 8.033, 5.526], [9.813, 0.435, 12.498], [6.656, 6.582, 10.161], [10.319, 8.096, 12.02], [8.824, 4.387, 7.347], [4.807, 5.69, 11.947], [6.27, 1.996, 12.154], [7.292, 1.156, 8.172], [0.558, 5.535, 11.394], [5.41, 6.345, 6.036], [4.062, 7.113, 9.896], [6.736, 7.254, 5.726], [0.296, 9.98, 10.316], [0.376, 8.959, 7.777], [8.032, 5.595, 8.027], [9.531, 3.603, 8.588], [0.558, 3.048, 8.61], [3.46, 4.846, 8.608], [6.916, 9.828, 6.325], [4.895, 4.679, 15.499], [6.378, 2.033, 10.521], [0.179, 8.973, 6.179], [4.008, 6.889, 5.342], [3.392, 2.081, 8.63], [5.607, 4.732, 5.712], [1.072, 3.971, 11.508], [7.649, 8.38, 6.517], [3.836, 6.4, 8.485], [9.908, 4.815, 6.207], [5.872, 1.86, 6.063], [0.32, 9.748, 11.937], [5.21, 6.528, 7.634], [1.253, 7.661, 9.859], [9.258, 1.85, 11.921], [7.77, 8.082, 8.128], [5.272, 6.95, 10.97], [9.223, 6.82, 10.014], [9.162, 8.438, 5.88], [3.307, 0.58, 8.007], [7.882, 6.791, 9.105], [1.642, 9.85, 12.776], [7.835, 2.269, 12.636], [0.934, 4.253, 6.101], [2.573, 4.033, 12.222], [4.21, 3.451, 8.894], [7.456, 1.048, 9.797], [5.22, 3.125, 12.741], [1.121, 9.163, 9.191], [6.556, 9.597, 11.92], [0.987, 2.714, 5.48], [4.411, 3.556, 10.456], [1.383, 4.032, 7.631], [1.86, 5.415, 5.468], [4.829, 0.07, 7.756], [1.206, 3.217, 10.073], [8.91, 1.606, 10.335], [2.594, 0.757, 6.552], [7.766, 3.491, 6.548], [5.827, 0.47, 12.526], [0.278, 0.039, 5.672], [2.464, 6.873, 5.938], [5.455, 8.378, 11.69], [0.528, 1.597, 7.861], [0.115, 7.003, 10.812], [1.073, 1.298, 6.331], [5.788, 2.834, 17.376], [2.23, 6.644, 20.963], [8.819, 4.895, 20.595], [2.355, 8.392, 24.317], [0.884, 8.394, 22.924], [9.983, 3.28, 17.265], [8.855, 8.403, 22.716], [2.357, 1.39, 24.317], [8.687, 8.42, 20.559], [10.071, 10.086, 21.076], [7.561, 6.55, 20.727], [1.209, 10.143, 24.738], [3.675, 0.981, 18.5], [2.356, 4.888, 24.315], [10.272, 3.141, 23.202], [2.362, 3.061, 20.302], [7.609, 4.893, 24.301], [3.654, 6.64, 24.687], [5.019, 6.642, 23.211], [3.65, 1.405, 20.536], [3.652, 10.141, 24.692], [7.251, 3.406, 21.111], [7.616, 5.093, 16.3], [0.286, 6.501, 17.348], [8.856, 1.392, 22.719], [9.887, 3.116, 21.107], [0.887, 4.89, 22.918], [5.016, 10.142, 23.214], [3.412, 4.929, 20.618], [7.424, 4.643, 18.942], [4.936, 4.598, 19.197], [2.254, -0.172, 20.441], [3.601, 8.396, 22.731], [7.276, 8.29, 19.009], [10.022, 6.697, 20.992], [5.685, 1.549, 19.756], [4.744, 10.094, 21.05], [6.131, 8.393, 22.918], [5.02, 3.141, 23.211], [0.991, 3.147, 18.777], [2.538, 5.481, 18.802], [6.133, 1.39, 22.925], [10.442, 4.811, 19.337], [10.274, 6.642, 23.2], [3.341, 8.418, 20.615], [8.906, 6.645, 24.669], [6.463, 10.14, 24.736], [7.608, 8.393, 24.303], [8.859, 4.894, 22.716], [6.056, 6.621, 19.339], [1.209, 3.142, 24.738], [8.904, 10.145, 24.68], [3.605, 1.389, 22.731], [4.78, 8.309, 19.217], [7.816, 3.317, 17.24], [0.586, 7.647, 14.963], [7.61, 1.391, 24.307], [10.271, 10.145, 23.204], [3.653, 3.137, 24.687], [6.051, 9.914, 19.327], [9.051, 1.334, 20.556], [6.133, 4.893, 22.917], [6.464, 3.145, 24.732], [1.211, 6.639, 24.732], [4.734, 3.218, 21.135], [8.904, 3.144, 24.672], [0.872, 6.704, 19.345], [3.605, 4.888, 22.731], [3.694, 4.769, 17.201], [0.887, 1.393, 22.922], [6.465, 6.644, 24.731], [7.633, -0.242, 20.539], [8.72, 7.392, 13.851], [1.995, -0.147, 14.953], [7.968, 2.191, 18.978], [2.575, 5.962, 16.041], [6.424, 6.931, 14.692], [6.238, 3.215, 19.801], [0.899, 6.259, 15.802], [6.007, 0.046, 17.418], [1.153, -0.292, 17.583], [10.377, 3.062, 12.223], [0.667, 1.992, 15.087], [0.202, 1.295, 19.271], [4.796, 6.548, 21.008], [6.114, 5.826, 15.846], [2.041, 8.368, 19.069], [10.115, 8.558, 19.096], [4.083, 1.077, 15.798], [0.05, 4.862, 15.006], [2.424, 3.265, 17.401], [5.366, 6.383, 17.367], [0.898, 9.9, 19.135], [7.678, 9.068, 12.878], [8.498, 2.693, 15.381], [10.135, 3.17, 15.495], [4.823, 1.282, 17.223]]}, "run_times": ["melt and quench of 2 cells with the learned potential PET-MAD, 64 runs (169 atoms): 2,301 to 7,429 s each on 4 vCPUs (AMD EPYC, Intel Xeon).", "r²SCAN relaxation, 128 runs (169 atoms): 111 to 795 s each on 16 vCPUs (AMD EPYC, Intel Xeon).", "HSE06 single point, 4 runs (169 atoms): 723 to 1,147 s each on 16 vCPUs (AMD EPYC, Intel Xeon)."]}